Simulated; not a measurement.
{"material": "amorphous SiO₂/largely crystalline HfO₂ with an oxide layer of 75% Ca and 25% Ti", "family": "dipole layers between amorphous silica and largely crystalline hafnia", "design": {"dopant": "Ti", "codopant": "Ca", "share": 75}, "added_cations_1e14_per_cm2": {"Ca": 5.44, "Ti": 1.81}, "method": "Learned potentials made this structure. NEP89 quenched the two films, and PET-MAD relaxed them, and then, with every mass set to 25 u, melted the middle of the stack at 5000 K, held it at 3200 K for 4.5 ps, cooled it to 1400 K in 9 ps and then to 100 K, and relaxed it. r²SCAN at 500 eV (PAW, Γ point, dipole correction) then relaxed it for up to 12 steps, towards 0.12 eV/Å. Atoms tagged 0 stayed where the potentials put them, and those tagged 2 moved as one body. The undoped stacks' and crystalline oxides' values were calculated beforehand in the DFT code, with the same PAW files. A threshold shift is the vacuum step of a blank, which is the same stack with a layer of HfO₂, less this stack's.", "check_against_measurements": "This method missed its check: for six elements, differences between mean shifts were 0.32 V off, where 0.25 was allowed and predicting no change gives 0.44. That supports a large change's direction, and not its size. The other quantities are unchecked. No measured shift was compared for Ca. Measured with Ti alone, in other stacks: about +0.25 V for 1 nm of its oxide (Maeng et al., Applied Physics Letters 96, 082905, 2010).", "limits": "There is no silicon channel, gate metal or fixed charge, and the layer was put at the interface by hand. The potentials have no explicit long-range electrostatics. PET-MAD's energies favour large dipoles more than r²SCAN's do, so it probably exaggerates differences between layers. The slab's free faces can set its gap. The melt's height is fixed by an assumed volume for each oxide, which the added thickness mostly repeats.", "note": "This is one small glass. Its step scatters from glass to glass by 0.6 to 1.2 V, depending on the layer, so only the mean of many is a prediction. A state's shares are as the DFT code divides it among the atoms, and another division would give other shares.", "zero_of_the_shifts": "The blank only adds HfO₂ to HfO₂, which should shift nothing, yet its vacuum step lies 0.26 ± 0.05 V from that of the stack with no layer, for an unknown cause. So the zero of these shifts is unsure by about that much, and those from the blank were mostly more negative than the measured ones.", "threshold_shift_of_all_cells_V": {"mean": -0.563, "standard_error": 0.072, "cells": 128, "mean_from_the_stack_with_no_layer": -0.298}, "r2SCAN": {"vacuum_step_hafnia_less_silica_eV": -2.116, "slab_gap_eV": 3.285, "highest_filled_state_shares": {"Si": 0.04, "O": 0.94, "Hf": 0.0, "Ca": 0.02, "Ti": 0.0}, "lowest_empty_state_shares": {"Si": 0.02, "O": 0.22, "Hf": 0.02, "Ca": 0.01, "Ti": 0.73}, "threshold_shift_V": 0.85, "largest_force_left_eV_per_angstrom": 0.091, "dopants": {"Ca": {"effective_coordination_number": 4.28, "oxygen_bond_angstrom": 2.288, "share_of_its_oxygens_on_Si": 0.52, "share_of_its_oxygens_on_Hf": 0.48}, "Ti": {"effective_coordination_number": 4.2, "oxygen_bond_angstrom": 1.845, "share_of_its_oxygens_on_Si": 0.67, "share_of_its_oxygens_on_Hf": 0.22}}, "Si_O_Si_bridges": 43, "oxygens_on_one_Si": 11, "O_O_bonds": 0}, "structure_from_the_learned_potentials": {"cell_angstrom": [10.5, 10.5, 28.0], "elements": "Si O Si O O O O O O Si O O Si O O O Si O O O Si O O O Si O O O O O Si O Si Si Si Si Si Si O O O O O Si Si O O O Si O O Si O Si Si O O Si O Si O O O O Si O O O O O Si O O O O Hf O O O O Hf O O Hf O Hf Hf O O O O O Hf O Hf O Hf O Hf Hf Hf O Hf O Hf O Hf O Hf O O Hf O O Hf O Hf O O O O O O Hf Hf Hf Hf O O O O Hf O O O O O O O O O Hf O O Ca Ti Ca O O O Ca O Ca O O O Ti Ca O Ca O O", "tags": "110101100111101110000000111110101111000111001001001010011001101110010001122221121222121211112112111212122211222112112211121112211222222211112212111111111111111111", "positions_angstrom": [[8.566, 5.736, 11.302], [1.703, 4.885, 11.616], [9.562, 9.841, 6.334], [8.762, 6.855, 12.505], [8.583, 8.67, 5.726], [9.743, 4.657, 11.046], [9.402, 1.409, 17.359], [3.155, 3.699, 7.89], [9.185, 4.072, 5.63], [3.143, 5.438, 11.291], [1.279, 9.746, 9.866], [0.203, 8.852, 12.074], [7.981, 8.044, 9.474], [2.905, 9.26, 7.622], [3.502, 0.583, 9.604], [8.073, 2.22, 9.988], [2.834, 9.711, 9.219], [1.441, 1.63, 7.325], [7.373, 2.01, 5.809], [2.531, 6.176, 7.34], [7.741, 3.559, 6.261], [5.068, 5.57, 7.619], [2.299, 7.861, 5.399], [6.284, 1.317, 8.081], [0.669, 8.804, 13.62], [1.222, 3.171, 9.649], [9.426, 8.764, 9.641], [4.326, 4.554, 12.007], [8.319, 2.308, 12.7], [8.574, 0.166, 7.351], [6.6, 9.588, 11.839], [7.752, 3.458, 7.916], [4.478, 7.85, 11.138], [6.851, 2.615, 8.957], [5.726, 5.434, 12.413], [8.159, 1.4, 11.338], [7.122, 0.737, 6.824], [2.515, 6.272, 5.722], [0.587, 4.054, 7.345], [2.267, 8.562, 13.722], [5.285, 6.519, 13.64], [3.386, 5.57, 9.725], [2.121, 0.061, 5.421], [1.067, 1.28, 5.756], [8.991, 6.746, 14.119], [4.037, 5.784, 5.245], [10.129, 0.573, 5.422], [3.734, 8.45, 9.865], [3.575, 5.255, 8.174], [0.416, 9.106, 6.846], [5.656, 3.279, 9.728], [7.108, 8.424, 6.425], [7.266, 4.933, 11.916], [5.492, 5.781, 6.059], [1.964, 9.177, 6.296], [6.961, 8.849, 10.44], [5.018, 9.077, 12.111], [1.657, 3.068, 8.061], [7.347, 8.009, 7.985], [0.631, 3.739, 11.095], [8.215, 6.512, 9.945], [6.373, 9.893, 6.266], [7.433, 9.367, 13.15], [3.239, 6.98, 11.931], [10.371, 9.601, 10.662], [0.985, 2.749, 5.047], [1.237, 5.369, 5.174], [9.431, 0.37, 11.202], [6.233, 7.219, 5.793], [6.572, 4.59, 5.733], [0.334, 4.105, 5.744], [9.544, 8.964, 17.262], [2.544, 3.684, 17.234], [2.406, 7.911, 21.132], [0.643, 2.978, 22.948], [4.155, 6.797, 21.419], [5.9, 5.391, 20.933], [0.675, 1.25, 19.289], [4.116, 1.157, 19.253], [7.659, 0.171, 22.884], [5.995, 10.203, 18.832], [4.151, 2.982, 22.946], [0.649, 0.169, 22.89], [4.148, 1.546, 21.421], [6.079, 4.195, 13.757], [0.655, 6.795, 21.426], [9.396, 5.212, 18.879], [7.646, 2.98, 22.943], [5.769, 3.536, 17.191], [9.668, 6.348, 17.234], [2.309, 8.949, 17.233], [4.167, 3.935, 19.093], [9.397, 4.13, 22.521], [7.847, 3.983, 18.516], [5.81, 5.035, 18.682], [2.393, 0.134, 20.936], [9.444, 10.46, 18.826], [2.278, 6.421, 17.289], [7.492, 2.321, 17.361], [2.397, 4.129, 22.521], [2.428, 10.296, 18.887], [5.898, 2.662, 21.126], [0.702, 7.805, 17.766], [4.147, 5.421, 22.887], [0.645, 1.544, 21.419], [4.161, 8.23, 22.947], [7.911, 7.772, 17.435], [0.664, 6.508, 19.348], [5.9, 4.131, 22.515], [7.654, 8.23, 22.945], [5.905, 7.914, 21.124], [4.138, 7.688, 17.449], [0.484, 4.02, 18.623], [9.398, 5.39, 20.94], [2.467, 5.057, 18.801], [5.563, 6.634, 11.145], [9.408, 9.382, 22.516], [9.408, 7.912, 21.132], [3.986, 2.005, 15.549], [2.306, 1.033, 17.293], [7.77, 9.204, 18.993], [0.659, 8.227, 22.953], [5.424, 6.11, 17.057], [4.131, 2.296, 17.484], [0.795, 2.402, 17.407], [7.65, 1.546, 21.414], [5.908, 9.379, 22.516], [7.632, 6.509, 19.085], [0.53, 10.169, 14.456], [5.902, 0.138, 20.933], [7.646, 5.423, 22.893], [7.654, 6.797, 21.42], [4.151, 0.171, 22.889], [2.396, 2.658, 21.135], [9.403, 0.137, 20.929], [2.391, 5.386, 20.937], [0.662, 9.217, 19.2], [5.961, 0.97, 17.296], [4.11, 6.482, 19.24], [4.214, 9.158, 18.89], [0.649, 5.419, 22.898], [2.406, 9.38, 22.521], [7.643, 1.245, 19.258], [9.397, 2.664, 21.127], [4.388, 2.028, 10.844], [3.47, 7.153, 14.004], [10.227, 1.642, 13.888], [0.411, 2.957, 15.593], [6.105, 8.675, 17.164], [6.64, 0.702, 11.481], [2.757, 10.382, 15.316], [8.005, 7.342, 15.277], [4.486, 4.299, 15.284], [2.754, 5.688, 14.572], [7.876, 2.786, 15.39], [10.478, 7.447, 14.361], [7.801, 3.704, 13.872], [6.214, 8.453, 14.674], [4.1, 8.2, 15.422], [0.765, 5.122, 15.446], [0.623, 2.598, 12.174], [9.084, 5.108, 14.335]]}, "structure_after_r2SCAN": {"cell_angstrom": [10.5, 10.5, 28.0], "elements": "Si O Si O O O O O O Si O O Si O O O Si O O O Si O O O Si O O O O O Si O Si Si Si Si Si Si O O O O O Si Si O O O Si O O Si O Si Si O O Si O Si O O O O Si O O O O O Si O O O O Hf O O O O Hf O O Hf O Hf Hf O O O O O Hf O Hf O Hf O Hf Hf Hf O Hf O Hf O Hf O Hf O O Hf O O Hf O Hf O O O O O O Hf Hf Hf Hf O O O O Hf O O O O O O O O O Hf O O Ca Ti Ca O O O Ca O Ca O O O Ti Ca O Ca O O", "tags": "110101100111101110000000111110101111000111001001001010011001101110010001122221121222121211112112111212122211222112112211121112211222222211112212111111111111111111", "positions_angstrom": [[8.566, 5.468, 11.158], [1.669, 4.746, 11.642], [9.562, 9.841, 6.334], [8.739, 6.555, 12.39], [8.583, 8.67, 5.726], [9.757, 4.412, 10.939], [9.447, 0.703, 17.101], [3.155, 3.699, 7.89], [9.185, 4.072, 5.63], [3.118, 5.231, 11.248], [1.378, 9.498, 9.881], [0.237, 8.452, 11.98], [8.059, 7.819, 9.414], [2.905, 9.26, 7.622], [3.566, 0.397, 9.734], [8.217, 1.954, 9.832], [2.919, 9.552, 9.242], [1.441, 1.63, 7.325], [7.373, 2.01, 5.809], [2.531, 6.176, 7.34], [7.741, 3.559, 6.261], [5.068, 5.57, 7.619], [2.299, 7.861, 5.399], [6.284, 1.317, 8.081], [0.692, 8.331, 13.528], [1.269, 3.056, 9.651], [9.524, 8.498, 9.54], [4.298, 4.277, 11.857], [8.381, 1.991, 12.511], [8.574, 0.166, 7.351], [6.691, 9.344, 11.824], [7.752, 3.458, 7.916], [4.572, 7.587, 11.06], [6.943, 2.542, 8.963], [5.758, 5.089, 12.224], [8.244, 1.094, 11.156], [7.122, 0.737, 6.824], [2.515, 6.272, 5.722], [0.587, 4.054, 7.345], [2.27, 8.034, 13.681], [5.398, 6.138, 13.49], [3.306, 5.509, 9.707], [2.121, 0.061, 5.421], [1.067, 1.28, 5.756], [9.012, 6.292, 13.971], [4.037, 5.784, 5.245], [10.129, 0.573, 5.422], [3.846, 8.267, 9.813], [3.575, 5.255, 8.174], [0.416, 9.106, 6.846], [5.83, 3.168, 9.868], [7.108, 8.424, 6.425], [7.298, 4.629, 11.765], [5.492, 5.781, 6.059], [1.964, 9.177, 6.296], [7.11, 8.531, 10.502], [5.134, 8.769, 12.089], [1.657, 3.068, 8.061], [7.347, 8.009, 7.985], [0.652, 3.556, 11.091], [8.263, 6.256, 9.792], [6.373, 9.893, 6.266], [7.501, 9.235, 13.166], [3.334, 6.752, 11.878], [10.458, 9.281, 10.602], [0.985, 2.749, 5.047], [1.237, 5.369, 5.174], [9.532, 0.07, 11.142], [6.233, 7.219, 5.793], [6.572, 4.59, 5.733], [0.334, 4.105, 5.744], [9.593, 8.261, 17.037], [2.602, 2.972, 16.976], [2.457, 7.108, 20.882], [0.694, 2.175, 22.697], [4.206, 5.994, 21.168], [5.952, 4.588, 20.682], [0.727, 0.493, 19.028], [4.187, 0.403, 18.998], [7.71, -0.632, 22.633], [6.042, 9.47, 18.578], [4.202, 2.179, 22.695], [0.701, -0.634, 22.639], [4.2, 0.744, 21.17], [6.072, 3.727, 13.512], [0.706, 5.992, 21.175], [9.449, 4.462, 18.626], [7.698, 2.177, 22.692], [5.824, 2.816, 16.962], [9.681, 5.637, 17.002], [2.337, 8.234, 17.016], [4.213, 3.184, 18.841], [9.449, 3.327, 22.27], [7.909, 3.228, 18.273], [5.859, 4.295, 18.438], [2.445, -0.669, 20.685], [9.493, 9.731, 18.567], [2.332, 5.708, 17.064], [7.544, 1.607, 17.089], [2.448, 3.326, 22.27], [2.46, 9.564, 18.632], [5.95, 1.859, 20.875], [0.741, 7.079, 17.531], [4.199, 4.618, 22.636], [0.696, 0.741, 21.168], [4.212, 7.427, 22.696], [7.962, 7.058, 17.257], [0.707, 5.746, 19.095], [5.951, 3.328, 22.264], [7.706, 7.427, 22.694], [5.957, 7.111, 20.873], [4.171, 6.981, 17.25], [0.537, 3.264, 18.404], [9.449, 4.587, 20.689], [2.508, 4.318, 18.544], [5.607, 6.334, 11.001], [9.459, 8.58, 22.266], [9.46, 7.109, 20.881], [4.065, 1.355, 15.286], [2.371, 0.343, 17.055], [7.834, 8.464, 18.789], [0.711, 7.424, 22.702], [5.433, 5.379, 16.818], [4.189, 1.58, 17.241], [0.839, 1.701, 17.145], [7.702, 0.743, 21.164], [5.959, 8.576, 22.265], [7.673, 5.742, 18.868], [0.564, 9.696, 14.356], [5.954, -0.666, 20.682], [7.697, 4.62, 22.642], [7.706, 5.994, 21.169], [4.203, -0.632, 22.638], [2.447, 1.855, 20.885], [9.455, -0.666, 20.678], [2.442, 4.583, 20.686], [0.704, 8.462, 18.976], [6.022, 0.234, 17.013], [4.165, 5.723, 19.008], [4.244, 8.417, 18.69], [0.7, 4.616, 22.647], [2.458, 8.577, 22.27], [7.68, 0.49, 18.999], [9.448, 1.862, 20.876], [4.549, 1.838, 10.891], [3.574, 6.688, 13.901], [10.193, 1.105, 13.659], [0.41, 2.345, 15.384], [6.146, 7.948, 17.022], [6.724, 0.418, 11.317], [2.83, 9.814, 15.08], [7.993, 6.828, 15.112], [4.546, 3.693, 15.116], [2.898, 5.172, 14.399], [7.91, 2.275, 15.175], [10.492, 6.974, 14.241], [7.807, 3.283, 13.705], [6.29, 8.124, 14.58], [4.198, 7.718, 15.293], [0.852, 4.448, 15.03], [0.658, 2.438, 12.198], [9.121, 4.656, 14.117]]}, "run_times": ["melt and quench of 2 cells with the learned potential PET-MAD, 64 runs (162 atoms): 3,599 to 6,695 s each on 4 vCPUs (AMD EPYC, Intel Xeon).", "r²SCAN relaxation, 128 runs (162 atoms): 122 to 796 s each on 16 vCPUs (AMD EPYC, Intel Xeon).", "HSE06 single point, 4 runs (162 atoms): 448 to 781 s each on 16 vCPUs (AMD EPYC, Intel Xeon)."]}